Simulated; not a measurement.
{"formula": "La2Ir3GaGe4", "space_group": "P-4m2", "property": "relaxed structure and formation energy", "method": {"name": "r²SCAN", "program": "dft", "known_error": "On alloys and other crystals with few anions or none in our tests, it missed measured formation enthalpies by 0.05 eV per atom and volumes by 1.5% on average. Its competing phases and elements may have used any of our builds. Put on one zero, their energies agreed within 0.13 meV per atom in nine of ten, but about one magnetic run in fifty ended in another state."}, "notes": ["A learned potential took the relaxation's first steps, and DFT finished it. No distortion of lower symmetry was looked for, except any that an order of spins or orbitals brings, so the crystal may be unstable against one.", "The values with spin–orbit coupling rest on a further run, with no atom moved. All the others leave it out.", "The hull is built from a list of measured and predicted phases of these elements, in the same method. Most of those were relaxed by a learned potential and then loosely by DFT, which in a few left the potential's cell as it was.", "In our tests the cohesive energies of 22 transition metals missed by 0.4 eV per atom on average, and a compound carries its elements' errors in proportion.", "The states at the Fermi level are averaged over about 0.1 eV.", "A label such as Ir1 counts that element's sites, in the structure's order.", "The formation energy is relative to double hcp La, fcc Ir, α-Ga and diamond Ge.", "Our list of phases has no other structure of this formula, so none was compared."], "values": {"formation_energy_eV_per_atom": -0.756, "energy_above_hull_meV_per_atom": 79, "cohesive_energy_eV_per_atom": 5.52, "band_gap_eV": 0.0, "states_at_fermi_level_per_eV_per_atom": 0.57, "unenhanced_sommerfeld_coefficient_mJ_per_K2_per_mol_of_atoms": 1.34, "density_g_per_cm3": 10.54, "volume_Å3_per_atom": 19.14, "magnetic_order": "none", "formation_energy_with_spin_orbit_eV_per_atom": -0.747, "band_gap_with_spin_orbit_eV": 0.0, "states_at_fermi_level_with_spin_orbit_per_eV_per_atom": 0.59, "dimensions_of_bonding": 3, "is_polar": false, "nearest_neighbours_Å": {"Ir–Ge": 2.44, "Ga–Ge": 2.59, "La–Ge": 3.29}, "neighbours": {"La": "8 Ge (4 at 3.29 and 4 at 3.31 Å), 6 Ir (4 at 3.32 and 2 at 3.38 Å) and 2 Ga at 3.38 Å", "Ir1": "4 Ge at 2.59 Å, 4 Ga at 3.07 Å and 4 La at 3.38 Å", "Ir2": "5 Ge (1 at 2.44 and 4 at 2.49 Å) and 4 La at 3.32 Å", "Ga": "4 Ge at 2.59 Å, 4 Ir at 3.07 Å and 4 La at 3.38 Å", "Ge1 and Ge2": "4 Ir at 2.49 Å, 4 Ge at 3.07 Å and 4 La at 3.31 Å", "Ge3": "3 Ir (1 at 2.44 and 2 at 2.59 Å), 2 Ga at 2.59 Å and 4 La at 3.29 Å"}, "shortest_distances_of_other_pairs_Å": {"Ir–Ir": 3.92}, "lowest_mixture_of_other_formulas": [{"formula": "La2Ir3Ge5", "space_group": "Ibam", "share_of_atoms": 0.545, "formation_energy_eV_per_atom": -0.833, "structure_is_from": "the Materials Project"}, {"formula": "La2Ir4GaGe3", "space_group": "P-4m2", "share_of_atoms": 0.182, "formation_energy_eV_per_atom": -0.868, "structure_is_from": "Alexandria"}, {"formula": "LaIrGe2", "space_group": "Cmcm", "share_of_atoms": 0.145, "formation_energy_eV_per_atom": -0.896, "structure_is_by_analogy": true}, {"formula": "La2Ir3Ga9", "space_group": "Cmcm", "share_of_atoms": 0.127, "formation_energy_eV_per_atom": -0.731, "structure_is_by_analogy": true}], "energy_above_that_mixture_meV_per_atom": 79}, "structure": {"cell": {"a": 4.342, "c": 10.156}, "sites": [["La", "2g", 0, 0.5, 0.2546], ["Ir", "1a", 0, 0, 0], ["Ir", "2g", 0, 0.5, 0.6202], ["Ga", "1b", 0.5, 0.5, 0], ["Ge", "1c", 0.5, 0.5, 0.5], ["Ge", "1d", 0, 0, 0.5], ["Ge", "2g", 0, 0.5, 0.8605]], "relaxed_in": "r²SCAN", "before_relaxation": {"source": "a calculated one from the Alexandria database", "space_group": "P-4m2", "cell": {"a": 4.36, "c": 10.26}, "sites": [["La", "2g", 0, 0.5, 0.2565], ["Ir", "1a", 0, 0, 0], ["Ir", "2g", 0, 0.5, 0.6209], ["Ga", "1b", 0.5, 0.5, 0], ["Ge", "1c", 0.5, 0.5, 0.5], ["Ge", "1d", 0, 0, 0.5], ["Ge", "2g", 0, 0.5, 0.8598]]}}, "notes_on_the_results": {"notes": ["No lower state came from starting with parallel or opposed spins."]}, "run_times": {"relaxation_and_ground_state": ["The learned potential PET-MAD, first guess at the structure, which DFT may not use (10 atoms): 14 s on 4 vCPUs (AMD EPYC).", "r²SCAN single point, 9 runs (10 atoms): from 12 s (200 k-points, light settings) to 29 s (486 k-points) on 4 vCPUs (AMD EPYC), summing to 2.8 min.", "r²SCAN single point, 3 runs (20 atoms, spin-polarised, light settings): from 13 s (98 k-points) to 30 s (128 k-points) on 16 vCPUs (AMD EPYC), summing to 60 s.", "r²SCAN relaxation (10 atoms, 196 k-points, 5 steps): 32 s on 4 vCPUs (AMD EPYC).", "r²SCAN single point with band energies (10 atoms, 256 k-points, bands at 126 k-points): 11 s on 16 vCPUs (AMD EPYC).", "r²SCAN single point with density of states (10 atoms, 147 k-points, 1,176-point k-mesh for the density of states): 9 s on 16 vCPUs (AMD EPYC).", "r²SCAN+SOC single point with density of states (10 atoms, 147 k-points, 1,176-point k-mesh for the density of states): 43 s on 16 vCPUs (AMD EPYC).", "Together these used 47 vCPU-minutes."]}}